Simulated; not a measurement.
{"formula": "CsRhPuS3", "space_group": "P2_1/m", "property": "altermagnetism and spin splitting", "method": {"name": "r²SCAN+rVV10", "program": "dft", "known_error": "Its classing of a given order agreed with a second analysis for all 137 antiferromagnets in our tests, so it is as sure as the calculated order and structure."}, "notes": ["These values belong to the calculated collinear order, which may well not be the real one, and another order would have others.", "The values leave out spin–orbit coupling.", "The remaining notes are on the crystal's structure and ground state.", "A partly filled 5f shell has several states in r²SCAN, and a calculation can end in one that is up to 0.1 eV per atom above the lowest, with another gap and another ranking of the magnetic orders.", "The moments on plutonium are the spins alone, without the orbital moment, which opposes the spin and is usually as large or larger. The real moments on plutonium, and their order, may be quite different, or they may vanish. With five 5f electrons plutonium's real moment is about 1 μB at most, and with six it is zero, so a larger spin here doesn't mean a larger real moment.", "r²SCAN puts the filled 5f levels of plutonium too high and the empty ones too low, which can close a gap.", "r²SCAN+rVV10 can give a metal moments that are too large, or that the real one lacks, and can choose the wrong order."], "values": {"is_altermagnet": false, "largest_spin_moment_within_a_sphere_μB": 4.38}, "structure": {"cell": {"a": 9.206, "b": 4.043, "c": 9.529, "beta": 110.74}, "sites": [["Cs", "2e", 0.2085, 0.25, 0.2479], ["Rh", "2e", 0.079, 0.25, 0.5922], ["Pu", "2e", 0.6766, 0.25, 0.1493], ["S", "2e", 0.1322, 0.25, 0.8579], ["S", "2e", 0.5281, 0.25, 0.8451], ["S", "2e", 0.817, 0.25, 0.4524]], "relaxed_in": "r²SCAN+rVV10", "starting_structure": "a calculated one from the Alexandria database"}, "ground_state": {"method": "r²SCAN+rVV10", "program": "dft", "energy_above_hull_meV_per_atom": 103, "magnetic_order": "antiferromagnetic"}, "notes_on_the_results": {"notes": ["In the calculated order, spins are parallel out to 6.99 Å, and opposed in all of the Pu–Pu pairs at 7.48 Å and in all at 7.72 Å. The real crystal's pattern can be another.", "It isn't an altermagnet, since a translation takes one spin's atoms to the other's, which makes the two spins' bands the same at every k-point. None of the orders that were searched is one."]}}